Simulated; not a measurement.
{"formula": "NbCo4Ga", "space_group": "F-43m", "property": "plasma frequency and Fermi velocity", "method": {"name": "r²SCAN", "program": "The DFT code and BoltzTraP2 26.3.1", "known_error": "In our tests on 28 metals, its plasma frequencies missed the measured ones by 13% in the median and were mostly too high, most of all in the magnets Fe and FeSn, at 1.7 and 2.6 times the measured."}, "notes": ["BoltzTraP2 interpolated the bands from 256 irreducible k-points. The sums over the Fermi surface are at 300 K, without spin–orbit coupling. The plasma frequency is Drude's, unscreened. All electrons are taken to have one mean free path λ, which isn't calculated. Correlations that make electrons heavier are left out.", "These are the figures of the magnetic order that is given, and can change much with that order.", "The remaining notes are on the crystal's structure and ground state.", "r²SCAN puts the magnetic metals Cr, Fe and Co too low in energy beside many of their compounds, so one that has been made can seem unstable, most of all where that element is among its competing phases.", "r²SCAN can give a metal moments that are too large, or that the real one lacks, and can choose the wrong order."], "structure": {"cell": {"a": 6.693}, "sites": [["Nb", "4a", 0, 0, 0], ["Co", "16e", 0.6251, 0.6251, 0.6251], ["Ga", "4c", 0.25, 0.25, 0.25]], "relaxed_in": "r²SCAN", "starting_structure": "a calculated one from the Alexandria database"}, "values": {"plasma_frequency_eV": 2.64, "rms_fermi_velocity_1e5_m_per_s": 1.95, "resistivity_times_mean_free_path_1e-16_ohm_m2": 14.5, "spin_polarisation_of_current_percent": -63}, "ground_state": {"method": "r²SCAN", "program": "dft", "energy_above_hull_meV_per_atom": 166, "magnetic_order": "ferromagnetic"}, "notes_on_the_results": {"notes": ["The mean plasma frequency is 1.14 eV for the majority spin and 2.38 eV for the minority spin, which add in squares. In these sums the two spins have 0.07 and 0.80 states per eV and atom, with root-mean-square velocities of 2.89 and 1.84 × 10⁵ m/s. With one relaxation time, the current's spin polarisation is 63%, in favour of the minority spin."]}, "run_times": {"this_property": ["r²SCAN single point with band energies, 2 runs (6 atoms, 12×12×12 k-mesh, spin-polarised): 46 s (bands at 45 k-points) and 66 s (bands at 104 k-points) on 4 vCPUs (Intel Xeon).", "r²SCAN single point with band energies, 3 runs (6 atoms, 12×12×12 k-mesh, spin-polarised): from 13 s (bands at 256 k-points) to 21 s (bands at 320 k-points) on 16 vCPUs (AMD EPYC), summing to 51 s.", "BoltzTraP2, band interpolation and Boltzmann transport, 3 runs (6 atoms, 11 bands): from 7 s (256 irreducible k-points) to 8 s (104 irreducible k-points) on 4 vCPUs (AMD EPYC), summing to 23 s.", "Together these used 23 vCPU-minutes."]}}